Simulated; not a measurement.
{"formula": "Tl5NbS4Cl2", "space_group": "Amm2", "property": "Bader charges", "method": {"name": "r²SCAN+rVV10, with Bader's analysis of the density", "program": "our DFT code", "known_error": "In our tests on over 100 crystals, our DFT code's and VASP's mean charges of an element differed by 0.01 e in the median, and by about 0.3 e at most, in perchlorates, where our DFT code's match a calculation with all the electrons."}, "notes": ["A Bader charge is not an oxidation state: in a salt it's usually smaller, and in an alloy it also counts how the atoms share the space.", "Our own script averages the atoms' charges, and gives any maximum of the density on a bond between two like atoms of a non-metal or metalloid to those atoms.", "The values leave out spin–orbit coupling.", "The remaining notes are on the crystal's structure and ground state.", "The gap in r²SCAN+rVV10 is typically 20 to 30% too narrow, by our tests.", "With spin–orbit coupling a gap in r²SCAN+rVV10 is usually too narrow, so it needn't be nearer the real one than the gap without."], "values": {"mean_charges_e": {"Tl": 0.67, "Nb": 1.92, "S": -0.95, "Cl": -0.72}, "mean_basin_volumes_Å3": {"Tl": 31.7, "Nb": 14.3, "S": 30.9, "Cl": 32.3}}, "structure": {"cell": {"a": 9.764, "b": 9.772, "c": 7.682}, "sites": [["Tl", "2a", 0, 0, 0], ["Tl", "8f", 0.2571, 0.1926, 0.4383], ["Nb", "2b", 0.5, 0, 0.8949], ["S", "4c", 0.3064, 0, 0.0615], ["S", "4e", 0.5, 0.1919, 0.7274], ["Cl", "4d", 0, 0.2121, 0.7103]], "relaxed_in": "r²SCAN+rVV10", "starting_structure": "a calculated one from the Alexandria database"}, "ground_state": {"method": "r²SCAN+rVV10", "program": "our DFT code", "energy_above_hull_meV_per_atom": 50, "magnetic_order": "none"}, "run_times": {"this_property": ["Our DFT code, r²SCAN+rVV10 single point with Bader charges (12 atoms, 108 k-points): 62 s on 4 vCPUs (Intel Xeon)."]}}